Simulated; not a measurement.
{"formula": "SbSe2", "space_group": "C2/m", "property": "point defect", "of": {"defect": "Cl on Se's site", "site": ["Se", "4i", 0.3463, 0, 0.3961]}, "method": {"name": "r²SCAN+rVV10 supercell at one k-point, searched from several starting structures in PBEsol, corrected for its size, and set against HSE06's band edges", "program": "VASP 6.6.1, with our DFT code for the band edges and the permittivity, and pydefect 0.10.1 for the correction"}, "notes": ["The remaining notes are on the crystal's structure and ground state.", "Without spin–orbit coupling, a narrow gap in r²SCAN+rVV10 of a compound of Sb, Te, Hg or Tl can be too wide as well as too narrow."], "caution": "Some of these results are doubtful; see the notes after them.", "values": {"host_band_gap_eV": 1.21, "stable_charges": [1, -1], "further_charges_may_be_stable": true, "transition_levels": [{"charges": "+1/-1", "above_valence_band_eV": 1.17, "below_conduction_band_eV": 0.05}], "formation_energy_with_fermi_level_at_valence_band_top_eV": {"+1": -0.14, "-1": 2.2}, "formation_energy_with_fermi_level_in_mid_gap_eV": 0.47, "growth_for_these_energies": {"favours_the_defect": "most", "chemical_potentials_from_elements_at_0_K_eV": {"Cl": -1.25, "Se": 0.0}, "in_equilibrium_with": ["the phases into which the crystal would decompose, in its place", "elemental Se", "solid Sb₂Se₃ from the Materials Project", "solid SbSeCl (structure by analogy)"]}}, "structure": {"cell": {"a": 11.287, "b": 4.031, "c": 7.951, "beta": 109.73}, "sites": [["Sb", "4i", 0.1056, 0, 0.3264], ["Se", "4i", 0.3463, 0, 0.3961], ["Se", "4i", 0.389, 0, 0.927]], "relaxed_in": "r²SCAN+rVV10", "starting_structure": "a calculated one from the Alexandria database"}, "ground_state": {"method": "r²SCAN+rVV10", "program": "our DFT code", "energy_above_hull_meV_per_atom": 10, "magnetic_order": "none"}, "notes_on_the_results": {"notes": ["Charges from +1 to −1 were calculated, in a supercell of 48 atoms whose images lie 11.3 Å apart. There, at one mean-value k-point, away from Γ, VASP relaxed twelve defect structures with PBEsol, and then, with r²SCAN+rVV10, the best at each charge that the defect held. A relaxation stops, often at its first step in the second functional, once it is predicted to gain under 4 meV more in the first or 8 meV in the second, and that gain is counted. One that runs out of steps may have up to 50 meV left. The size correction (after Kumagai and Oba) uses a static permittivity of 9 to over 200 by axis. Of two sites it is on the one that is lowest at a charge of +1, by 0.28 eV in PBEsol. Its other charges were started only there, and on another site its levels may differ.", "Aligned by the mean electrostatic potential, HSE06's valence-band top lies 0.18 eV below r²SCAN+rVV10's, and its conduction-band bottom 0.14 eV above r²SCAN+rVV10's, whose gap is 0.89 eV with the supercell's settings. These values leave out spin–orbit coupling, which narrows the ground state's gap by 0.07 eV. Unless it is said below, a deep level stays put while those edges move, so its depth changes by that edge's shift.", "The level (+1/−1) takes more than one electron at once, but there the charge 0 lies 0.04 eV higher by a hydrogen-like estimate, so near that a negative U isn't shown.", "At a charge of +1, it has 1 Sb at 2.51 Å, where Se had 3 Sb at 2.58 to 2.90 Å (of which 2 Sb are now 3.13 to 3.16 Å away). At a charge of −1, it has 4 Sb at 2.90 to 3.32 Å and 4 Se at 3.20 to 3.52 Å, where Se had 3 Sb at 2.58 to 2.90 Å and 1 Se at 3.30 Å, and lies 1.0 Å off the site.", "These energies put the crystal 9 meV per atom above its competing phases of other formulas, which is within the functional's error, so it is taken as level with them, which narrows the chemical potentials' range or fixes them.", "Cl₂ is taken as no richer than at 1000 K and 1 bar, and all else is at 0 K. With the Fermi level less than 0.14 eV above the valence-band top its energy is below zero, so it would form until it had pushed the Fermi level back.", "The level (+1/−1) lies so near the conduction-band bottom that the charge −1 may not be stable. Only the nearest neighbours are listed, so longer bonds may be left out.", "The remaining notes are on the crystal's structure and ground state.", "The crystal lies 10 meV per atom above another structure of this formula, one built by analogy with a form of BiSe₂, in space group C2/m too but with its atoms arranged differently."], "on_the_method": {"known_error": "Twenty donors' levels were 0.15 eV from measured ones on average, but the seven deeper than 0.1 eV were 0.4 off and the worst 1.4; formation energies were 0.5 eV off for Schottky and Frenkel pairs, nearly all in halides, and a like calculation of neutral oxygen vacancies was 0.8 eV off."}}, "run_times": {"this_property": ["Our DFT code, r²SCAN single point, 2 runs (6 atoms): 6 s (60 k-points) and 11 s (240 k-points) on 4 vCPUs (AMD EPYC).", "Our DFT code, r²SCAN single point with band energies, 5 runs (6 atoms, 60 k-points): from 6 s (bands at 11 k-points) to 11 s (bands at 114 k-points) on 4 vCPUs (AMD EPYC), summing to 42 s.", "Our DFT code, HSE06 single point with band energies (6 atoms, 108 k-points, bands at 7 k-points): 2.0 min on 16 vCPUs (AMD EPYC).", "Our DFT code, r²SCAN single point with band energies (6 atoms, 144 k-points, bands at 4 k-points): 7 s on 4 vCPUs (AMD EPYC).", "Our DFT code, r²SCAN DFPT Γ-point phonons, permittivity and Born charges with their ground state (6 atoms, 144 k-points, 450-point k-mesh for the density and further k-points of its own for the field's response): 95 s on 16 vCPUs (AMD EPYC).", "Our DFT code, r²SCAN DFPT Γ-point phonons with their ground state (6 atoms, 576 k-points): 47 s on 16 vCPUs (AMD EPYC).", "pydefect, finite-size charge corrections, 11 runs: 3 to 4 s each on 4 vCPUs (AMD EPYC), summing to 35 s.", "Its runs, timed or not, include those on the perfect crystal, and any on an element, but not those behind its hull of competing phases."]}}